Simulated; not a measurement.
{"formula": "Zr5Si2Bi2", "space_group": "Cmce", "property": "orbital make-up of the electronic states", "method": {"name": "r²SCAN, with Löwdin's projections of the states", "program": "our DFT code", "known_error": "In our tests on 61 crystals, our DFT code and VASP agreed within 0.05 eV on a centre and 1 point on a share nine times in ten, but another choice of orbitals often changes a share by 10 to 60% of itself, and typically moves a centre by 0.1 eV, or by 0.3 for an early metal's d and 0.7 for a metal's p."}, "notes": ["Our DFT code projects the states on free atoms' orbitals, made orthogonal by Löwdin's method, and our own script averages over energy, so counts and shares are approximate.", "A shell's centre is the mean energy of the middle 80% of its filled states, over all its element's atoms, and its marks are the means around their 10% and 90% points. Its count includes its share of the bonds, so a formally empty shell has one too.", "Energies are from the Fermi level, and states are counted down to −17 eV. A shell may have gaps between its marks, so its centre is a mean and needn't be a level. Weight in a distant band can pull a mark far out, and the centre too.", "Densities of states are of both spins, and are converged to about 5%, except beside narrow peaks and in dips. Those at the Fermi level are averaged over about 0.1 eV, so beside a steep edge they take in its tail.", "The rest of the states lies in shells that aren't named, such as most elements' outer s, or in no orbital, as between the atoms. Most metals' empty p shells aren't projected on, so their neighbours' counts and shares take in part of that weight.", "These states are calculated without spin–orbit coupling, which would split Bi 6p."], "values": {"filled_shells": {"Zr 4d": {"electrons_per_atom": 3.2, "centre_eV": -2.04, "lower_mark_eV": -5.7, "upper_mark_eV": -0.4}, "Si 3p": {"electrons_per_atom": 2.9, "centre_eV": -3.24, "lower_mark_eV": -5.5, "upper_mark_eV": -1.9}, "Bi 6s": {"electrons_per_atom": 1.6, "centre_eV": -11.54, "lower_mark_eV": -12.2, "upper_mark_eV": -9.4}, "Bi 6p": {"electrons_per_atom": 3.6, "centre_eV": -3.16, "lower_mark_eV": -4.9, "upper_mark_eV": -1.5}}, "states_at_the_fermi_level_per_eV_per_atom": 0.65, "mean_states_per_eV_per_atom_in_ranges_from_the_fermi_level": {"−1.5 to 0 eV": 0.6, "−0.3 to 0 eV": 0.52, "0 to 0.3 eV": 0.65, "0 to 1.5 eV": 0.58}, "shares_at_the_fermi_level_percent": {"Zr 4d": 81, "Bi 6p": 6, "Si 3p": 4, "Bi 6s": 1, "the rest": 8}, "states_at_the_fermi_level_per_eV_per_atom_of_its_element": {"Zr 4d": 0.96, "Si 3p": 0.13, "Bi 6s": 0.019, "Bi 6p": 0.17}}, "structure": {"cell": {"a": 14.643, "b": 7.321, "c": 7.27}, "sites": [["Zr", "4a", 0, 0, 0], ["Zr", "16g", 0.1185, 0.1666, 0.3286], ["Si", "8f", 0, 0.1231, 0.6224], ["Bi", "8d", 0.211, 0, 0]], "relaxed_in": "r²SCAN", "starting_structure": "a calculated one from the Alexandria database"}, "ground_state": {"method": "r²SCAN", "program": "our DFT code", "energy_above_hull_meV_per_atom": 0, "magnetic_order": "none"}, "notes_on_the_results": {"notes": ["Within 1.5 eV of the Fermi level the density of states, per eV and atom and averaged over about 0.1 eV, is highest (0.84) at −0.70 eV. It stays above half of that from −1.08 to +0.33 eV. Within 1.5 eV of the Fermi level it is lowest (0.28) at +0.45 eV."]}, "run_times": {"this_property": ["Our DFT code, r²SCAN single point with density of states (18 atoms, 180 k-points, 900-point k-mesh for the density of states): 50 s on 16 vCPUs (AMD EPYC)."]}}